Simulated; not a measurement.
{"formula": "V2Ni5Rh2", "space_group": "P-1", "property": "orbital make-up of the electronic states", "method": {"name": "r²SCAN, with Löwdin's projections of the states", "program": "our DFT code", "known_error": "In our tests on 61 crystals, our DFT code and VASP agreed within 0.05 eV on a centre and 1 point on a share nine times in ten, but another choice of orbitals often changes a share by 10 to 60% of itself, and typically moves a centre by 0.1 eV, or by 0.3 for an early metal's d and 0.7 for a metal's p."}, "notes": ["Our DFT code projects the states on free atoms' orbitals, made orthogonal by Löwdin's method, and our own script averages over energy, so counts and shares are approximate.", "A shell's centre is the mean energy of the middle 80% of its filled states, over all its element's atoms, and its marks are the means around their 10% and 90% points. Its count includes its share of the bonds, so a formally empty shell has one too.", "Energies are from the Fermi level, and states are counted down to −12 eV, or −17 for V 3d. A shell may have gaps between its marks, so its centre is a mean and needn't be a level. Weight in a distant band can pull a mark far out, and the centre too.", "Densities of states are of both spins, and are converged to about 5%, except beside narrow peaks and in dips. Those at the Fermi level are averaged over about 0.1 eV, so beside a steep edge they take in its tail.", "The rest of the states lies in shells that aren't named, such as most elements' outer s, or in no orbital, as between the atoms. Most metals' empty p shells aren't projected on, so their neighbours' counts and shares take in part of that weight."], "structure": {"cell": {"a": 4.386, "b": 4.42, "c": 5.742, "alpha": 82.49, "beta": 75, "gamma": 80.57}, "sites": [["V", "2i", 0.2206, 0.4354, 0.1319], ["Ni", "1a", 0, 0, 0], ["Ni", "2i", 0.104, 0.2149, 0.5683], ["Ni", "2i", 0.4451, 0.8912, 0.2094], ["Rh", "2i", 0.3284, 0.666, 0.6746]], "relaxed_in": "r²SCAN", "starting_structure": "a calculated one from the Alexandria database"}, "values": {"filled_shells": {"V 3d": {"electrons_per_atom": 3.9, "centre_eV": -2.43, "lower_mark_eV": -4.8, "upper_mark_eV": -0.4}, "Ni 3d": {"electrons_per_atom": 8.8, "centre_eV": -2.03, "lower_mark_eV": -4.0, "upper_mark_eV": -0.6}, "Rh 4d": {"electrons_per_atom": 8.3, "centre_eV": -3.42, "lower_mark_eV": -5.2, "upper_mark_eV": -0.9}}, "states_at_the_fermi_level_per_eV_per_atom": 0.92, "mean_states_per_eV_per_atom_in_ranges_from_the_fermi_level": {"−1.5 to 0 eV": 1.62, "−0.3 to 0 eV": 1.06, "0 to 0.3 eV": 0.91, "0 to 1.5 eV": 1.01}, "shares_at_the_fermi_level_percent": {"Ni 3d": 49, "V 3d": 26, "Rh 4d": 15, "the rest": 10}, "states_at_the_fermi_level_per_eV_per_atom_of_its_element": {"V 3d": 1.08, "Ni 3d": 0.81, "Rh 4d": 0.62}}, "ground_state": {"method": "r²SCAN", "program": "our DFT code", "energy_above_hull_meV_per_atom": 103, "magnetic_order": "none"}, "notes_on_the_results": {"notes": ["Within 1.5 eV of the Fermi level the density of states, per eV and atom and averaged over about 0.1 eV, is highest (2.05) at the lower end of that range. Within 1.5 eV of the Fermi level it is lowest (0.88) at +0.75 eV."]}, "run_times": {"this_property": ["Our DFT code, r²SCAN single point with density of states (9 atoms, 504 k-points, 2,880-point k-mesh for the density of states): 2.0 min on 16 vCPUs (Intel Xeon)."]}}